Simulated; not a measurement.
{"film": "amorphous In–Ga–Zn oxide (In:Ga:Zn = 5:1:6)", "defect": "one H in an oxygen vacancy", "method": "Plane-wave PAW DFT in VASP 6.6.1, with the potentials In_d, Ga_d_GW, Zn, O and H, at 450 eV, in a periodic amorphous cell of about 72 metal atoms, made self-consistent at the one k-point (¼, ¼, ¼). Each run begins with a rough one in PBEsol, which in a charged cell gives a BRMIX warning, as it starts from neutral atoms. Every run is a single point at a structure that r²SCAN relaxed in our DFT code, in a cell that a learned potential had quenched. A defect's structure is a minimum from a search about one site. It needn't be the lowest there, nor its charge the stable one. The cell has one defect for about 100 O, and a uniform background cancels any charge. Its O are matched to the perfect film's by the least movement, which also names any vacant site, and a distance from the defect is from the nearest of that site and its H. r²SCAN and LAK are meta-GGAs, and HSE06 is a screened hybrid. A shift is a core electron's binding energy, as XPS sees it, less its element's mean in the perfect cell. An initial-state shift has no hole, and is that of the depth of r²SCAN's 1s level, for the metals too. A shift with the hole comes from the cost in total energy of taking an electron from one atom's O 1s, In 3d, Ga 2p or Zn 2p shell and out of the cell, while the valence electrons relax, without spin, and the atoms and the other core electrons are held. That cost less the 1s level's depth is set against its mean over eight O, or two atoms of that metal, drawn at random from the perfect cell, and the difference is added to the initial-state shift. A defect's cell is aligned with the perfect one on the levels of the half of the atoms that lie furthest from the defect. The atoms described are any hydroxyl's O, the nearest metal to any H on metal and, where electrons are trapped, the nearby metal or pair of metals whose spheres gain most s electrons in r²SCAN. Beside an H, those must also match the metals that hold the electrons in our DFT code. If that leaves no O or no metal, the most changed one is added, which is that within 4 Å whose 1s level the defect moves most, up or down. In, Ga and Zn count as bonded to O within 2.65, 2.35 and 2.5 Å, and to H within 2.45, 2.2 and 2.25, and H to O within 1.3.", "film's_making": "The film is modelled by 7 cubic, periodic and stoichiometric cells of 162 atoms, with no surface and no hydrogen of their own. A learned potential cooled each from a melt, at 10 K/ps from 1,900 to 700 K, at no pressure. 1 more of this film's cells was dropped for beginning to crystallise. r²SCAN relaxed the cells to zero pressure, though a cube keeps a shear stress of about 1 GPa, and aged them: it put a vacancy (neutral, and +2) or a proton at each O, or a hydride beside each metal atom, relaxed, undid that and relaxed again, and kept any form that was over 0.04 eV lower with no O–O or metal–metal bond. A wider search can still find lower ones. A sputtered or ALD film isn't made so, and its structure may differ.", "known_errors": "An initial-state shift can have the wrong sign beside a defect: in our first 450 or so defects, r²SCAN's hole added 0.4 to 1.0 eV at a hydroxyl, and took 0.3 to 1.0 eV from a metal with trapped electrons, 0.2 ± 0.1 from a hydride's metal and 0.1 ± 0.2 from an O beside a vacancy. Beside a charged defect that was alone, with no free carriers, the shifts would be roughly 0.2 eV higher for each positive charge and lower for each negative one, which can be 100% of them, and that isn't added. The few drawn atoms leave the zero of the shifts with a hole unsure by about 0.04 eV, or 8% of a shift of 0.5 eV. In five defects' cells, a cutoff of 600 eV or four k-points moved r²SCAN's shifts by at most 0.01 eV, or 2% of their mean size. Between gases, such shifts were within about 5% of those of PySCF with all electrons, though each metal had only two or three gases. No larger cell was tried, and no second code has repeated a film.", "lab_check": "Against hydroxyls' measured O 1s shifts in eight crystalline hydroxides and oxyhydroxides, r²SCAN's were 14% (0.16 eV) off on average, mostly too small, which passes our bar of 25%. LAK's and HSE06's were 12% off. In amorphous InGaZnO₄, ZnGa₂O₄ and ZnAl₂O₄, seven separations of O 1s from a metal's line, less the same in that metal's own oxide, were 92% (0.23 eV) off in r²SCAN, which misses that bar, though the sources themselves scatter by 0.1 to 0.3 eV. The shifts of metal–metal bonds in GaSe and InSe had the right sign and were 33% too small, but are too few for a test. No shift at a vacancy or a hydride was checked.", "series": "XPS shifts: single H atoms in oxygen vacancies in amorphous In–Ga–Zn oxide (In:Ga:Zn = 5:1:6)", "cell": {"name": "cell 1, site 137", "atoms_with_no_defect": "In30 Ga6 Zn36 O90", "side_Å": 12.66, "film's_density_g/cm³": 6.14}, "charge": "+1", "hydrogen_is": "H on metal", "metals_about_the_vacant_site_in_the_perfect_film": "InZn3", "atoms_within_4_Å_of_the_defect_or_described_below,_by_their_numbers_in_this_cell,_xyz_in_Å": "the vacant site: -0.31 -0.15 0.22; H 161: 0.00 0.00 0.00; Zn 70: 0.93 0.97 0.95; In 18: -0.76 0.71 -1.62; Zn 67: -2.16 0.16 1.66; Zn 71: 1.32 -1.90 0.50; O 117: -2.56 0.61 -0.38; O 127: 1.62 -0.58 1.95; O 96: -0.87 -1.40 -2.10; O 97: -0.71 0.87 2.72; O 78: 2.55 1.41 -0.27; O 121: 2.19 -1.66 -1.21; O 75: 0.08 2.66 -1.50; O 140: -0.10 -3.28 0.39; O 145: 1.01 0.50 -2.96; O 131: 0.77 2.82 1.50; O 89: -3.08 -1.52 1.56; Zn 58: 1.05 -1.47 -2.86; In 9: -3.66 -1.19 -0.62; In 28: -1.93 -3.28 1.41; In 0: 2.10 2.30 -2.31; In 5: -1.13 -3.50 -1.62; In 19: -1.41 2.88 2.44; O 112: -3.24 1.83 1.94; In 22: 3.81 -0.29 -1.06; Ga 35: 0.37 3.95 0.10", "atoms": [{"line": "O 1s of atom 117", "is": "the most changed O within 4 Å", "neighbours_(and_how_many_O_each_metal_has)": "Zn at 2.07 Å (5 O), In at 2.12 Å (5 O), Zn at 2.13 Å (4 O), In at 2.19 Å (5 O)", "from_the_defect_Å": 2.44, "in_the_perfect_film": "Zn at 1.98 Å (5 O), In at 2.08 Å (5 O), In at 2.18 Å (6 O), Zn at 2.38 Å (5 O)", "moved_from_there_Å": 0.34, "initial-state_shift_in_r²SCAN_eV": 0.19, "of_which_the_change_from_the_perfect_film_eV": 0.55, "shift_with_the_hole_eV": {"r²SCAN": 0.04, "LAK": 0.06, "HSE06": 0.06}}, {"line": "Zn 2p of atom 70", "is": "the nearest metal to an H on metal", "neighbours": "O at 1.94, 1.97, 2.07 and 2.42 Å; H at 1.64 Å; nearest metal Zn at 2.93 Å", "from_the_defect_Å": 1.64, "in_the_perfect_film": "O at 1.94, 1.94, 1.98, 2.12 and 2.33 Å; nearest metal Zn at 2.75 Å", "moved_from_there_Å": 0.19, "initial-state_shift_in_r²SCAN_eV": 0.36, "of_which_the_change_from_the_perfect_film_eV": 0.7, "shift_with_the_hole_eV": {"r²SCAN": 0.07, "LAK": 0.06, "HSE06": 0.05}}], "other_atoms_within_4_Å": {"columns": "the atom (and its neighbours), its distance from the defect in Å, its initial-state shift in r²SCAN, and the change in that from the perfect film, in eV", "rows": ["In 18 (5 O and 1 H, was 6 O) 1.93 -0.03 0.38", "Zn 67 (4 O, was 5 O) 2.36 0.25 0.55", "Zn 71 (4 O) 2.37 0.50 0.50", "O 127 (InZn3) 2.60 0.23 0.28", "O 96 (In3Zn) 2.67 0.09 0.09", "O 97 (InZn3) 2.72 -0.25 0.42", "O 78 (In2Zn2) 2.93 -0.15 0.00", "O 121 (InZn3) 3.00 0.39 0.07", "O 75 (In2GaZn) 3.05 0.23 0.05", "O 140 (In3Zn) 3.15 0.48 0.07", "O 145 (In2Zn2) 3.16 -0.24 0.03", "O 131 (InGaZn2) 3.29 0.25 0.06", "O 89 (In3Zn) 3.36 0.31 0.16", "Zn 58 (4 O) 3.38 0.01 0.02", "In 9 (5 O) 3.61 0.14 0.15", "In 28 (5 O) 3.72 0.37 0.03", "In 0 (6 O) 3.88 0.07 -0.05", "In 5 (6 O) 3.91 -0.50 -0.02", "In 19 (7 O) 3.91 0.11 0.09", "O 112 (In2Zn2) 3.93 -0.15 0.12", "In 22 (6 O, was 5 O) 3.96 0.22 -0.07", "Ga 35 (5 O) 3.97 0.06 0.02"]}, "initial-state_shifts_in_r²SCAN_of_the_cell's_89_O": {"mean_change_from_the_perfect_film_of_the_12_within_4_Å_eV": 0.16, "greatest_eV": {"here": 1.08, "at_the_same_sites_in_the_perfect_film": 1.07}, "number_over_+0.8_eV": {"here": 3, "at_the_same_sites_in_the_perfect_film": 1}}, "rough_addition_to_the_shifts_beside_the_defect_if_it_were_alone,_with_no_background_or_free_carriers,_as_a_point_charge_in_the_film's_calculated_static_permittivity_eV": 0.2, "mean_seconds_for_one_hole_on_16_vCPUs,_with_the_last_two_starting_from_r²SCAN's_orbitals": {"the start in PBEsol": 236, "r²SCAN": 496, "LAK": 484, "HSE06": 2829}, "run_times": ["r²SCAN ground state, with core levels and field gradients, in VASP, 2 runs (162 atoms): 503 to 756 s each on 16 vCPUs (AMD EPYC, Intel Xeon).", "single points with a core hole in r²SCAN, then LAK, then HSE06, in VASP, 2 runs (162 atoms): 3,572 to 4,523 s each on 16 vCPUs (AMD EPYC).", "LAK ground state, with core levels and field gradients, in VASP (162 atoms): 948 s on 16 vCPUs (AMD EPYC).", "HSE06 ground state, with core levels and field gradients, in VASP (162 atoms): 3,374 s on 16 vCPUs (AMD EPYC)."]}